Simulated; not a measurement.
{"series": "CH3NCCH*, on the clean faces of conductors", "what_changes": "the face", "about": "These values are gathered from the members' own records, and the series may have further members that aren't given here. A pair of members is compared in the methods that have both. The methods disagree on it if two put it in opposite orders, each by more than any stated margin, and it's otherwise too close to tell if one is within that margin. Signs are counted likewise. A percentage is null where the mean size is within the margin. Agreement between methods doesn't show that they're right.", "quantities": [{"quantity": "the energy of 3 CH4(g) + NH3(g) → CH3NCCH* + 5.5 H2(g), in eV", "methods_and_checks": ["Plane-wave PAW DFT. rev-vdW-DF2 made the structures and vibrations, from starts that learned potentials proposed, and r²SCAN+rVV10, optB88-vdW and RPBE are single points on those structures. optB88-vdW is close kin to rev-vdW-DF2, so their agreement shows little, and RPBE has no dispersion, so it binds large fragments too weakly. A star marks what is adsorbed. Each fragment is alone in its cell on a clean face, where a film that grows is crowded and rough. Energies are electronic, with no zero-point energy unless they say so. Against 9 binding energies of H, O and small molecules on Ru, Rh and Ir, derived from measurements, the mean absolute error was 0.33 eV (29% of the mean size) in rev-vdW-DF2, 0.49 (43%) in r²SCAN+rVV10, 0.33 (29%) in optB88-vdW and 0.29 (25%) in RPBE. In rev-vdW-DF2, all of them were too strong. RPBE's error is mostly that of NH₃ and two alkanes, which it binds too weakly or not at all. In rev-vdW-DF2, 7 differences between them of over 0.2 eV (0.61 on average) were 25% off, and 100% had the right sign. So rev-vdW-DF2 missed our pass mark (0.2 eV and 25%, with differences under 50% off and 85% right in sign). Trends between faces are barely tested. No measured case had a halogen, a precursor or a large ligand, or was on Mo or a compound."], "members": [{"member": "CoAl(110)", "rev-vdW-DF2": 3.27, "r²SCAN+rVV10": 3.59, "optB88-vdW": 3.3, "RPBE": 4.7}, {"member": "Ru(10-11)", "rev-vdW-DF2": 1.97, "r²SCAN+rVV10": 2.26, "optB88-vdW": 2.09, "RPBE": 3.55}, {"member": "RuAl(100)", "rev-vdW-DF2": 3.43, "r²SCAN+rVV10": 3.98, "optB88-vdW": 3.35, "RPBE": 4.64}, {"member": "ScSi(010)", "rev-vdW-DF2": 2.59, "r²SCAN+rVV10": 3.04, "optB88-vdW": 2.43, "RPBE": 3.87}, {"member": "θ-CuAl₂(101)", "rev-vdW-DF2": 3.74, "r²SCAN+rVV10": 4.06, "optB88-vdW": 3.67, "RPBE": 5.18}], "agreement": {"margin": 0.05, "all methods but RPBE": {"on_each_member's_sign": {"agree": 5, "disagree": 0}, "on_each_pair's_order": {"agree": 9, "disagree": 0, "too_close_to_tell": 1}}, "all methods": {"on_each_member's_sign": {"agree": 5, "disagree": 0}, "on_each_pair's_order": {"agree": 9, "disagree": 1}}, "r²SCAN+rVV10 against rev-vdW-DF2": {"on_each_member's_sign": {"agree": 5, "disagree": 0}, "on_each_pair's_order": {"agree": 10, "disagree": 0}, "mean_difference": 0.386, "mean_absolute_difference_as_percent_of_the_mean_size": 12.9, "mean_absolute_difference_in_changes_between_members_as_percent_of_their_mean_size": 14.8}, "optB88-vdW against rev-vdW-DF2": {"on_each_member's_sign": {"agree": 5, "disagree": 0}, "on_each_pair's_order": {"agree": 9, "disagree": 0, "too_close_to_tell": 1}, "mean_difference": -0.032, "mean_absolute_difference_as_percent_of_the_mean_size": 3.1, "mean_absolute_difference_in_changes_between_members_as_percent_of_their_mean_size": 15.3}, "RPBE against rev-vdW-DF2": {"on_each_member's_sign": {"agree": 5, "disagree": 0}, "on_each_pair's_order": {"agree": 9, "disagree": 1}, "mean_difference": 1.39, "mean_absolute_difference_as_percent_of_the_mean_size": 46.3, "mean_absolute_difference_in_changes_between_members_as_percent_of_their_mean_size": 20.5}}}]}